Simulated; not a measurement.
{"formula": "Li2O", "space_group": "Fm-3m", "property": "point defect", "of": {"defect": "N on O's site"}, "method": {"name": "HSE06 supercell at one k-point, with the atoms held where r²SCAN left them after a search in PBEsol, and corrected for its size", "program": "VASP 6.6.1, with our DFT code for the band gap and the permittivities, and pydefect 0.10.1 for the correction", "known_error": "Only two deep acceptors' levels were checked, which were 0.06 and 0.13 eV deeper than measured."}, "notes": ["Each charge's spin was chosen in PBEsol, at a k-point that splits degenerate levels, so a higher one may be the true one. Only the nearest neighbours are listed, so longer bonds may be left out.", "The remaining notes are on the crystal's structure and ground state.", "The gap in r²SCAN is typically 20 to 30% too narrow, by our tests."], "caution": "Some of these results are doubtful; see the notes after them.", "structure": {"cell": {"a": 4.573}, "sites": [["Li", "8c", 0.25, 0.25, 0.25], ["O", "4a", 0, 0, 0]], "relaxed_in": "r²SCAN", "starting_structure": "a measured one from the Crystallography Open Database"}, "values": {"host_band_gap_eV": 6.66, "stable_charges": [2, 1, 0, -1], "transition_levels": [{"charges": "+2/+1", "above_valence_band_eV": 0.31, "below_conduction_band_eV": 6.35}, {"charges": "+1/0", "above_valence_band_eV": 1.13, "below_conduction_band_eV": 5.52}, {"charges": "0/-1", "above_valence_band_eV": 3.01, "below_conduction_band_eV": 3.65}]}, "ground_state": {"method": "r²SCAN", "program": "our DFT code", "energy_above_hull_meV_per_atom": 0, "magnetic_order": "none"}, "notes_on_the_results": {"notes": ["Charges from +3 to −1 were calculated, in a supercell of 81 atoms whose images lie 9.7 Å apart. There, at one mean-value k-point, away from Γ, VASP relaxed 16 defect structures with PBEsol, and then, with r²SCAN, the best at each charge that the defect held. A relaxation stops, often at its first step in the second functional, once it is predicted to gain under 4 meV more in the first or 8 meV in the second, and that gain is counted. One that runs out of steps may have up to 50 meV left. The size correction (after Kumagai and Oba) uses a static permittivity of 7.0.", "VASP then ran HSE06 on four of the defect's structures and on the perfect cell, with the atoms held. Those are the states that were stable in r²SCAN or might become so, and the hybrid hasn't tested any other charge. The valence-band top is the perfect cell's highest level, moved by r²SCAN's step from its k-point to the true top, and the gap of 6.7 eV is HSE06's by our DFT code.", "As the Fermi level rises through the gap, the defect's charge goes from +2 to +1, then 0, then −1. (+2/+1) lies 0.31 eV above the valence-band top and 6.35 eV below the conduction-band bottom. (+1/0) lies 1.13 eV above the valence-band top and 5.52 eV below the conduction-band bottom. (0/−1) lies 3.01 eV above the valence-band top and 3.65 eV below the conduction-band bottom.", "Counting from the valence-band top, the study from r²SCAN's energies, in the same gap, has (+1/0) at 1.21 eV; (0/−1) at 3.09 eV.", "At a charge of −1, it has 8 Li at 1.95 Å, where O had 8 Li at 1.98 Å. At a charge of 0, with one unpaired electron and 75% of the atoms' spin on one N, it has 8 Li at 2.02 Å, where O had 8 Li at 1.98 Å. At a charge of +1, with two unpaired electrons and 78% of the atoms' spin on one N, it has 8 Li at 2.11 to 2.16 Å, where O had 8 Li at 1.98 Å. At a charge of +2, with one unpaired electron and 65% of the atoms' spin on one N, it has 1 O at 1.44 Å and 2 Li at 1.87 Å, where O had 8 Li at 1.98 Å, and lies 0.8 Å off the site, and one O atom has moved 1.0 Å towards the defect's site.", "At a charge of +2, HSE06 leaves a force of 0.7 eV/Å, net of any in the perfect cell, on an atom, so that state might gain up to some tenths of an eV by relaxing.", "In the study in r²SCAN, the last hole at a charge of +2 is bound hardly more deeply, if at all, than one that traps itself in the perfect crystal, which gains 0.48 eV with its self-interaction avoided. So it may belong or pass to the host, and that charge may not be stable. HSE06 often makes so wide a gap too narrow, by a few tenths of an eV or, in the widest, by over 2 eV, so levels may lie further from one edge or both than is given, and one just inside the true gap may be missed."]}, "run_times": {"this_property": ["Our DFT code, r²SCAN single point (3 atoms, 7×7×7 k-mesh): 1 s on 4 vCPUs (AMD EPYC).", "Our DFT code, HSE06 single point with band energies (3 atoms, 6×6×6 k-mesh, bands at 1 k-point): 3 s on 16 vCPUs (Intel Xeon).", "Our DFT code, r²SCAN single point with band energies (3 atoms, 9×9×9 k-mesh, bands at 4 k-points): 1 s on 4 vCPUs (AMD EPYC).", "Our DFT code, r²SCAN DFPT Γ-point phonons, permittivity and Born charges with their ground state (3 atoms, 7×7×7 k-mesh): 3 s on 4 vCPUs (AMD EPYC).", "pydefect, finite-size charge corrections, 21 runs: 2 to 3 s each on 4 vCPUs, summing to 44 s.", "Its runs, timed or not, include those on the perfect crystal, and the semilocal search for the defect's structures."]}}